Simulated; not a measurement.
{"formula": "Y2InN", "space_group": "Cmcm", "property": "magnetic moments under pressure", "method": {"name": "r²SCAN, from cells of slightly less and more volume with the shape and atoms relaxed, at 0 K", "program": "dft", "known_error": "In our tests of r²SCAN on three strongly magnetic metals, the net moment's fall with pressure was within 12% of the measured one in two of them, but three times too small in YFe₂, and in 29 crystals whose d ln m/d ln V was 1 or more, another meta-GGA found no magnetic order in half, and typically differed by a factor of two in the rest."}, "notes": ["The remaining notes are on the crystal's structure and ground state.", "r²SCAN can give a metal moments that are too large, or that the real one lacks, and can choose the wrong order."], "caution": "The crystal's structure or ground state is in some doubt; see the notes after the results.", "values": {"log_moment_slope_with_log_volume": 0.15, "hydrostatic_bulk_modulus_GPa": 91.0}, "structure": {"cell": {"a": 3.535, "b": 19.253, "c": 4.822}, "sites": [["Y", "4c", 0, 0.114, 0.25], ["Y", "4c", 0, 0.288, 0.25], ["In", "4c", 0, 0.4573, 0.25], ["N", "4c", 0, 0.7007, 0.25]], "relaxed_in": "r²SCAN", "starting_structure": "a calculated one from the Alexandria database"}, "ground_state": {"method": "r²SCAN", "program": "dft", "energy_above_hull_meV_per_atom": 76, "magnetic_order": "ferromagnetic", "kind_of_order_is_decided_in_this_method": false}, "notes_on_the_results": {"notes": ["With 2% less and more volume (steps of 0.02 in ln V), and the shape and atoms relaxed, in the same magnetic order, the pressure changes by +1.90 and −1.74 GPa, which is a bulk modulus of 91.0 GPa. Each 1% of volume changes a by 0.34%, b by 0.41% and c by 0.25%.", "The integral of the spin density's size, which is 0.18 μB per atom, changes by −0.27% when squeezed and by +0.34% when stretched, so d ln m/d ln V is 0.15. The net moment changes by −0.001 and +0.002 μB per formula unit.", "The remaining notes are on the crystal's structure and ground state.", "The magnetic order is undecided, since a rougher run with opposed spins, which are slight within the atomic spheres, ended near or below parallel spins and wasn't followed up."]}, "run_times": {"this_property": ["r²SCAN relaxation in a fixed cell, 6 runs (8 atoms, 560 k-points, spin-polarised): from 16 s (3 steps) to 31 s (4 steps) on 16 vCPUs (AMD EPYC), summing to 2.5 min."]}}